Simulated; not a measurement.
{"formula": "LaMg2NbN4", "space_group": "Pmn2_1", "property": "point defect", "of": {"defect": "Zr on La's site"}, "method": {"name": "HSE06 supercell at one k-point, with the atoms held where r²SCAN left them after a search in PBEsol, and corrected for its size", "program": "VASP 6.6.1, with our DFT code for the band gap and the permittivities, and pydefect 0.10.1 for the correction"}, "notes": ["Charges from +1 to −1 were calculated, in a supercell of 64 atoms whose images lie 10.9 Å apart. There, at one mean-value k-point, away from Γ, VASP relaxed eleven defect structures with PBEsol, and then, with r²SCAN, the best at each charge that the defect held. A relaxation stops, often at its first step in the second functional, once it is predicted to gain under 4 meV more in the first or 8 meV in the second, and that gain is counted. One that runs out of steps may have up to 50 meV left. The size correction (after Kumagai and Oba) uses a static permittivity of 11.6 to 15.5 by axis.", "Where Zr has a partly filled d or f shell, its levels are less sure, since its structures and spins come from semilocal functionals, and a hybrid too can misplace such a shell. Much of the conduction-band bottom lies on La, whose 4f levels r²SCAN misplaces, so the defect's levels are less sure than usual.", "Only the nearest neighbours are listed, so longer bonds may be left out.", "The remaining notes are on the crystal's structure and ground state.", "The gap in r²SCAN is typically 20 to 30% too narrow, by our tests."], "caution": "Some of these results are doubtful; see the notes after them.", "structure": {"cell": {"a": 7.4, "b": 5.938, "c": 5.465}, "sites": [["La", "2a", 0, 0.1776, 0], ["Mg", "4b", 0.2493, 0.3316, 0.4846], ["Nb", "2a", 0, 0.8056, 0.4797], ["N", "2a", 0, 0.1352, 0.5322], ["N", "2a", 0, 0.786, 0.1245], ["N", "4b", 0.2162, 0.6608, 0.6055]], "relaxed_in": "r²SCAN", "starting_structure": "a calculated one from the Alexandria database"}, "values": {"host_band_gap_eV": 3.5, "stable_charges": [1, 0], "further_charges_may_be_stable": true, "transition_levels": [{"charges": "+1/0", "above_valence_band_eV": 3.19, "below_conduction_band_eV": 0.31}]}, "ground_state": {"method": "r²SCAN", "program": "our DFT code", "energy_above_hull_meV_per_atom": 10, "magnetic_order": "none"}, "notes_on_the_results": {"notes": ["VASP then ran HSE06 on three of the defect's structures and on the perfect cell, with the atoms held. Those are the states that were stable in r²SCAN or might become so, with any other spin that lay lowest in PBEsol but that neither of the two could hold, and the hybrid hasn't tested any other charge. The valence-band top is the perfect cell's highest level, moved by r²SCAN's step from its k-point to the true top, and the gap of 3.5 eV is HSE06's by our DFT code.", "As the Fermi level rises through the gap, the defect's charge goes from +1 to 0. (+1/0) lies 3.19 eV above the valence-band top and 0.31 eV below the conduction-band bottom. No negative state was found to be stable in the gap (but no starting structure put a second electron into the first one's distortion).", "Counting from the valence-band top, the study from r²SCAN's energies, in the same gap, has (+1/0) at 2.91 eV. That study's energy at a charge of 0 isn't plain r²SCAN's, whose self-interaction tends to spread a carrier. The trapped electron's energy is taken from its orbital, as calculated in the same structure without that carrier.", "At a charge of +1, it has 4 N at 2.11 to 2.15 Å, where La had 4 N at 2.38 to 2.57 Å. At a charge of 0, with one unpaired electron and 54% of the atoms' spin on one Nb, it has 5 N at 2.10 to 2.41 Å, where La had 4 N at 2.38 to 2.57 Å, and lies 0.3 Å off the site.", "With self-interaction taken out, the study in r²SCAN traps an electron 0.60 eV from the conduction-band bottom, at a charge of 0. Methods can differ by half an eV or more on such a carrier, even on one structure.", "HSE06 often makes so wide a gap too narrow, by a few tenths of an eV or, in the widest, by over 2 eV, so levels may lie further from one edge or both than is given, and one just inside the true gap may be missed."], "on_the_method": {"known_error": "Twenty donors' levels were 0.13 eV from measured ones on average, but the eight deeper than 0.1 eV were 0.3 off and the worst 1.2."}}, "run_times": {"this_property": ["Our DFT code, r²SCAN single point (16 atoms, 36 k-points): 10 s on 4 vCPUs (AMD EPYC).", "Our DFT code, HSE06 single point with band energies (16 atoms, 54 k-points, bands at 2 k-points): 1.7 min on 16 vCPUs (Intel Xeon).", "Our DFT code, r²SCAN single point with band energies (16 atoms, 72 k-points, bands at 4 k-points): 28 s on 4 vCPUs (Intel Xeon).", "Our DFT code, r²SCAN DFPT Γ-point phonons, permittivity and Born charges with their ground state (16 atoms, 36 k-points, further k-points of its own for the field's response): 41 s on 16 vCPUs (Intel Xeon).", "pydefect, finite-size charge corrections, 19 runs: 2 to 4 s each on 4 vCPUs, summing to 51 s.", "Its runs, timed or not, include those on the perfect crystal, and the semilocal search for the defect's structures."]}}